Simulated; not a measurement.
{"formula": "LaYC", "space_group": "Pmmn", "property": "Bader charges", "method": {"name": "r²SCAN+rVV10, with Bader's analysis of the density", "program": "our DFT code", "known_error": "In our tests on over 100 crystals, our DFT code's and VASP's mean charges of an element differed by 0.01 e in the median, and by about 0.3 e at most, in perchlorates, where our DFT code's match a calculation with all the electrons."}, "notes": ["A Bader charge is not an oxidation state: in a salt it's usually smaller, and in an alloy it also counts how the atoms share the space.", "Our own script averages the atoms' charges, and gives any maximum of the density on a bond between two like atoms of a non-metal or metalloid to those atoms.", "Electrons between the atoms, as in an electride, count as an atom's unless the density has a maximum there."], "caution": "The crystal's structure or ground state is in some doubt; see the notes after the results.", "values": {"mean_charges_e": {"La": 0.74, "Y": 1.48, "C": -2.22}, "mean_basin_volumes_Å3": {"La": 36.7, "Y": 19.6, "C": 20.1}}, "structure": {"origin_choice": 2, "cell": {"a": 3.66, "b": 5.087, "c": 8.201}, "sites": [["La", "2a", 0.25, 0.25, 0.1687], ["Y", "2a", 0.25, 0.25, 0.5903], ["C", "2b", 0.25, 0.75, 0.6185]], "relaxed_in": "r²SCAN+rVV10", "starting_structure": "a calculated one from the Alexandria database"}, "ground_state": {"method": "r²SCAN+rVV10", "program": "our DFT code", "energy_above_hull_meV_per_atom": 31, "magnetic_order": "ferromagnetic", "kind_of_order_is_decided_in_this_method": false}, "notes_on_the_results": {"notes": ["The remaining notes are on the crystal's structure and ground state.", "The magnetic order is undecided, since no order with opposed spins was tried. DFT often gives a metal weak moments that the real one lacks, so this one's may not be real."]}, "run_times": {"this_property": ["Our DFT code, r²SCAN+rVV10 single point with Bader charges (6 atoms, 560 k-points, spin-polarised): 26 s on 16 vCPUs (Intel Xeon)."]}}